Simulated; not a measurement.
{"formula": "K2AcBiTe4", "space_group": "P2/m", "property": "orbital make-up of the electronic states", "method": {"name": "r²SCAN+rVV10, with Löwdin's projections of the states", "program": "our DFT code", "known_error": "In our tests on 61 crystals, our DFT code and VASP agreed within 0.05 eV on a centre and 1 point on a share nine times in ten, but another choice of orbitals often changes a share by 10 to 60% of itself, and typically moves a centre by 0.1 eV, or by 0.3 for an early metal's d and 0.7 for a metal's p."}, "notes": ["Our DFT code projects the states on free atoms' orbitals, made orthogonal by Löwdin's method, and our own script averages over energy, so counts and shares are approximate.", "A shell's centre is the mean energy of the middle 80% of its filled states, over all its element's atoms, and its marks are the means around their 10% and 90% points. Its count includes its share of the bonds, so a formally empty shell has one too.", "The shares of the highest filled and the lowest empty state are means over any states that are degenerate with them. Those within 0.3 eV can differ, since a flatter band nearby can outweigh that state.", "The rest of the states lies in shells that aren't named, such as most elements' outer s, or in no orbital, as between the atoms. Most metals' empty p shells aren't projected on, so their neighbours' counts and shares take in part of that weight.", "The d shell of Ac is wide enough to take in part of the neighbours' states, so its weight in the filled states can be too high.", "The f shell of Ac is empty in the free atom, so its count is mixed in from other states, and its weight in the filled states depends much on the projection.", "These states are calculated without spin–orbit coupling, which would split Bi 6p and Te 5p.", "The remaining notes are on the crystal's structure and ground state.", "Without spin–orbit coupling, the gap in r²SCAN+rVV10 of a compound of Pb, Bi or Po can be far wider than the real one, as it is in PbTe and Bi₂Te₃.", "With spin–orbit coupling a gap in r²SCAN+rVV10 is usually too narrow, so it needn't be nearer the real one than the gap without."], "values": {"filled_shells": {"K 3p": {"electrons_per_atom": 6.0, "centre_eV": -13.39, "lower_mark_eV": -13.7, "upper_mark_eV": -13.1}, "Bi 6s": {"electrons_per_atom": 2.0, "centre_eV": -10.18, "lower_mark_eV": -11.6, "upper_mark_eV": -4.2}, "Bi 6p": {"electrons_per_atom": 2.4, "centre_eV": null, "lower_mark_eV": null, "upper_mark_eV": -1.7}, "Ac 6d": {"electrons_per_atom": 1.9, "centre_eV": null, "lower_mark_eV": null, "upper_mark_eV": -0.6}, "Ac 5f": {"electrons_per_atom": 0.4, "centre_eV": -2.04, "lower_mark_eV": -9.5, "upper_mark_eV": -0.2}, "Te 5s": {"electrons_per_atom": 1.8, "centre_eV": -9.58, "lower_mark_eV": -10.6, "upper_mark_eV": -8.4}, "Te 5p": {"electrons_per_atom": 4.7, "centre_eV": -1.11, "lower_mark_eV": -2.7, "upper_mark_eV": -0.3}}, "shares_within_0.3_eV_of_the_valence_band_top_percent": {"Te 5p": 88, "Ac 5f": 4, "Bi 6s": 3, "Ac 6d": 2, "Bi 6p": 1, "the rest": 2}, "shares_within_0.3_eV_of_the_conduction_band_bottom_percent": {"Bi 6p": 55, "Te 5p": 20, "Te 5s": 9, "Ac 5f": 2, "Ac 6d": 1, "the rest": 12}, "shares_of_the_highest_filled_state_percent": {"Te 5p": 90, "Ac 5f": 7, "Bi 6p": 1, "the rest": 2}, "shares_of_the_lowest_empty_state_percent": {"Bi 6p": 58, "Te 5s": 12, "Te 5p": 11, "Ac 6d": 3, "the rest": 17}}, "structure": {"cell": {"a": 8.109, "b": 4.684, "c": 8.584, "beta": 108.4}, "sites": [["K", "1a", 0, 0, 0], ["K", "1e", 0.5, 0.5, 0], ["Bi", "1f", 0, 0.5, 0.5], ["Ac", "1g", 0.5, 0, 0.5], ["Te", "2m", 0.2271, 0, 0.7181], ["Te", "2n", 0.2461, 0.5, 0.2747]], "relaxed_in": "r²SCAN+rVV10", "starting_structure": "a calculated one from the Alexandria database"}, "ground_state": {"method": "r²SCAN+rVV10", "program": "our DFT code", "energy_above_hull_meV_per_atom": 19, "magnetic_order": "none"}, "notes_on_the_results": {"notes": ["Part of Bi 6p lies far down, among the s bands, which pull its lower mark down to −7.6 eV, and can pull its centre too, which comes out at −2.86 eV, so neither is given as a value.", "Part of Ac 6d lies far down, among the s bands, which pull its lower mark down to −9.8 eV, and can pull its centre too, which comes out at −2.42 eV, so neither is given as a value.", "Energies are from the valence-band top, and states are counted down to −12 eV, or −17 for K 3p, Bi 6s, Bi 6p, Ac 6d, Te 5s and Te 5p. A shell may have gaps between its marks, so its centre is a mean and needn't be a level. Weight in a distant band can pull a mark far out, and the centre too.", "The highest energy at which K 3p holds most of the states is −13.07 eV, and the next band begins 1.30 eV above that."]}, "run_times": {"this_property": ["Our DFT code, r²SCAN+rVV10 single point with density of states (8 atoms, 72 k-points, 672-point k-mesh for the density of states): 32 s on 16 vCPUs (Intel Xeon)."]}}